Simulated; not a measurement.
{"formula": "NaHg2O2I", "space_group": "P6_222", "property": "spin–orbit splittings at the band edges", "method": {"name": "r²SCAN with spin–orbit coupling", "program": "dft", "known_error": "In our tests on 11 semiconductors with no atom heavier than tellurium, r²SCAN's split-off energies were typically 5% under the measured ones (in Carrier and Wei, arXiv:cond-mat/0403409), while its gaps are usually too narrow, and its spin splittings have had only one test against measurement (Sakano et al., arXiv:1205.3005)."}, "notes": ["The bands, and so the gap, were made self-consistent with spin–orbit coupling, with no atom moved.", "Coordinates of k are in the reciprocal axes of the conventional cell.", "The remaining notes are on the crystal's structure and ground state.", "The gap in r²SCAN is typically 20 to 30% too narrow, by our tests.", "With spin–orbit coupling a gap in r²SCAN is usually too narrow, so it needn't be nearer the real one than the gap without."], "structure": {"cell": {"a": 6.692, "c": 10.117}, "sites": [["Na", "3a", 0, 0, 0], ["Hg", "6f", 0.5, 0, 0.167], ["O", "6j", 0.1497, 0.2994, 0.5], ["I", "3d", 0.5, 0, 0.5]], "relaxed_in": "r²SCAN", "starting_structure": "a measured one from the Crystallography Open Database"}, "values": {"r²SCAN_gap_without_the_coupling_eV": 1.86, "r²SCAN_gap_with_the_coupling_eV": 1.67, "valence_top_at": "near k = (0.5, 0, 0.08)", "conduction_bottom_at": "Γ", "valence_spin_splitting_meV": 8, "valence_spin_splitting_coefficient_α_eV_Å": 0.15, "conduction_spin_splitting_meV": 0, "conduction_spin_splitting_coefficient_α_eV_Å": "under 0.05"}, "ground_state": {"method": "r²SCAN", "program": "dft", "energy_above_hull_meV_per_atom": 0, "magnetic_order": "none"}, "notes_on_the_results": {"notes": ["Without the coupling, the valence edge at M has three levels within 153 meV. With it, the second pair of levels there lies 258 meV lower than the first, and the third 300 meV lower. The closest fit to one threefold level has a split-off energy of 251 meV, with the reverse of the coupling's sign in p orbitals. That doesn't count as a value, since without the coupling another level lies only 275 meV beyond them, and may be among those pairs.", "Without the coupling, the conduction edge isn't a threefold level that lies clear of the other bands, so it gets no split-off energy.", "Spins at the valence edge: the band's two branches lie 8.1 meV apart. The edge lies 0.052 Å⁻¹ from M, where time reversal makes them meet, and under 1 meV higher than the band there. Near M they part by 2αk, with a linear coefficient α of 0.15 eV Å along [2 1 0], 0.08 along [0 0 1], and 0.06 at right angles to both. The edge's offset is partly in a direction with less splitting, and parts the levels only as 0.029 Å⁻¹ would at the largest α. The spins point towards the point or away from it, in a radial pattern. Their component along any one axis makes up at most 78% of their squared length, with each direction of k weighted by its splitting squared. But the spin–orbit field that splits the branches keeps less to one axis than the spins do, since they follow it more fully along some axes than along others. The field's share, which is the largest α² over the sum of α² along α's three principal axes, is 69%, and counts as the overall share. Rashba's pattern makes up 0% of the spins' squared length, with the same weights.", "Spins at the conduction edge: the band's two branches lie within 1 meV of each other. Near Γ they have no splitting that is linear in k, or one with a coefficient under 0.05 eV Å. The fit gives about 0.015, which is too small to be resolved here."]}, "run_times": {"this_property": ["r²SCAN+SOC single point with band energies (18 atoms, 48 k-points, with a search for the band edges over many further k-points): 2.0 min on 16 vCPUs (AMD EPYC)."]}}